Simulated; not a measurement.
{"formula": "Mn2Rh", "space_group": "Cmcm", "property": "altermagnetism and spin splitting", "method": {"name": "r²SCAN", "program": "dft", "known_error": "Its classing of a given order agreed with a second analysis for all 137 antiferromagnets in our tests, so it is as sure as the calculated order and structure."}, "notes": ["The remaining notes are on the crystal's structure and ground state.", "r²SCAN can give a metal moments that are too large, or that the real one lacks, and can choose the wrong order.", "r²SCAN's large moments on Mn made several metals' volumes over 5% too large in our tests."], "values": {"is_altermagnet": false, "largest_spin_moment_within_a_sphere_μB": 3.78}, "structure": {"cell": {"a": 3.753, "b": 11.73, "c": 3.8}, "sites": [["Mn", "4c", 0, 0.0772, 0.25], ["Mn", "4c", 0, 0.7536, 0.25], ["Rh", "4c", 0, 0.413, 0.25]], "relaxed_in": "r²SCAN", "starting_structure": "a calculated one from the Alexandria database"}, "ground_state": {"method": "r²SCAN", "program": "dft", "energy_above_hull_meV_per_atom": 0, "magnetic_order": "antiferromagnetic"}, "notes_on_the_results": {"notes": ["In the calculated order, spins are opposed in all of the Mn1–Mn1 pairs at 2.62 Å and in all of the Mn2–Mn2 pairs at 2.67 Å. An element's sites are numbered as they come in the structure. The real crystal's pattern can be another.", "It isn't an altermagnet, since an inversion takes one spin's atoms to the other's, which makes the two spins' bands the same at every k-point. None of the orders that were searched is one."]}}